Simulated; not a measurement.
{"formula": "TiCr5Ga2", "space_group": "P-4m2", "property": "magnetic ground state among collinear orders", "method": {"name": "r²SCAN", "program": "dft", "known_error": "On metals of V to Ni other than oxides and halides in our tests, it told rightly whether a magnet has a net moment or is an antiferromagnet in 82 of 96, made strong magnets' net moments 14% too large on average, and gave moments to 13 of 22 that have no magnetic order. Its competing phases and elements may have used any of our builds. Put on one zero, their energies agreed within 0.13 meV per atom in nine of ten, but about one magnetic run in fifty ended in another state."}, "notes": ["The moments are spins alone, and a site's is that within a sphere whose radius is about 0.4 of its atom's shortest bond.", "A label such as Cr1 counts that element's sites, in the structure's order.", "Moments that are too large can reverse the polarisation's sign, as they do in iron.", "r²SCAN puts the magnetic metals Cr, Fe and Co too low in energy beside many of their compounds, so one that has been made can seem unstable, most of all where that element is among its competing phases.", "In our tests r²SCAN made most magnetic metals' net moments too large, a few by over half. A weak moment can be several times too large, and even a large one may not be real.", "r²SCAN's large moments on Cr made several metals' volumes over 5% too large in our tests."], "caution": "Some of these results are doubtful; see the notes after them.", "structure": {"cell": {"a": 4.893, "c": 4.815}, "sites": [["Ti", "1a", 0, 0, 0], ["Cr", "1d", 0, 0, 0.5], ["Cr", "4k", 0.2503, 0.5, 0.2484], ["Ga", "2g", 0, 0.5, 0.7438]], "relaxed_in": "r²SCAN", "starting_structure": "a calculated one from the Open Quantum Materials Database"}, "values": {"magnetic_order": "ferrimagnetic", "kind_of_order_is_decided_in_this_method": false, "net_moment_μB_per_formula_unit": 1.2, "magnetisation_T": 0.12, "site_moments_μB": {"Ti": -0.78, "Cr1": 2.4, "Cr2": [2.87, -2.97], "Ga": -0.04}, "spin_polarisation_at_fermi_level_percent": -39, "list_of_orders": [{"order": "the ground state's order (spins opposed in all of the Cr2–Cr2 pairs at 2.45 Å, half at 2.95 Å, half of the Cr1–Cr2 pairs at 2.99 Å and none of the Cr1–Cr1 pairs at 4.82 Å)", "energy_meV_per_magnetic_atom": -498}, {"order": "spins opposed in all of the Cr2–Cr2 pairs at 2.45 Å, half at 2.95 Å, half of the Cr1–Cr2 pairs at 2.99 Å and all of the Cr1–Cr1 pairs at 4.82 Å", "energy_meV_per_magnetic_atom": -425}, {"order": "spins opposed in half of the Cr2–Cr2 pairs at 2.45 Å, all at 2.95 Å, half of the Cr1–Cr2 pairs at 2.99 Å and all of the Cr1–Cr1 pairs at 4.82 Å", "energy_meV_per_magnetic_atom": -251}, {"order": "parallel spins on Cr1 and Cr2 with Ti opposed (1.6 to 2.5 μB on Cr)", "energy_meV_per_magnetic_atom": 0}]}, "ground_state": {"method": "r²SCAN", "program": "dft", "energy_above_hull_meV_per_atom": 125}, "notes_on_the_results": {"notes": ["By their coarse meshes of k-points, the list's energies can be several meV off.", "The polarisation is averaged over about 0.1 eV, and is negative since it favours the minority spin.", "The magnetic order is undecided, since most of the net moment is that of Cr spins, alone or in chains or layers, on which the other spins' couplings largely cancel, and no order was obtained that differs only in that these alternate. The values are for the one that ends lowest. Spins are opposed in all of the Cr2–Cr2 pairs at 2.45 Å and in half at 2.95 Å.", "This is the lowest state found from 30 collinear starts. The list's distances and energies, per Cr, are from rougher runs with fewer k-points, on one structure close to the final one. With the two compared states relaxed and with the full k-points, this state lies 222 meV per Cr below the state whose large Cr spins are parallel. The list leaves out further states, from −243 up.", "In its magnetic order, a distortion strains the crystal by up to 0.5% and shifts atoms by up to 0.08 Å, which is averaged out in the structure that is given."]}}